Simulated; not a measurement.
{"film": "hydrogenated amorphous silicon, with 10% H", "gas": "HBr", "bond": "Si–H", "reaction": "Si–H + HBr → Si–Br + H₂", "method": "Plane-wave PAW DFT in VASP 6.6.1, at Γ, in fixed periodic cells with one molecule and no spin. The learned potential PET-MAD, with D3(BJ), proposed paths from each bond's roomiest sides, chose the bonds that DFT repeats, and chose the optimiser's steps. r²SCAN+rVV10 converged every minimum and saddle on its own forces at 400 eV, and relaxed down both sides of each saddle. Vibrations, and the energies that an outcome or a doubt quotes, are also at those settings. The other energies are single points at those structures, at 600 eV and with harder PAW datasets for most non-metals, in r²SCAN+rVV10, r²SCAN, rev-vdW-DF2 and PBE0-D3(BJ), of which the last three may prefer other structures. The top and the products were also tried as a triplet and with opposed spins, in r²SCAN+rVV10.", "cells": "The film is modelled by 6 periodic cells, with no surface, which were chosen from 20 for a low energy, a wide gap and few dangling bonds. First learned NEP potentials quenched them from the melt at a median of about 20 K/ps and a chosen density, with springs against gas molecules, and the learned PET-MAD-S 1.6 annealed those. r²SCAN, in an earlier build of our DFT code, then aged each by keeping whichever of over 100 local disturbances lowered it, and r²SCAN+rVV10 relaxed it to zero stress. This record uses 3 of them, with their atoms relaxed again in VASP.", "atoms_in_a_cell": {"H": 12, "Si": 108}, "check_against_measurements": "These reactions missed our check against the literature, which is thin, and covers only H₂O and H₂ at Si–O, Ge–O, Si–Si and Si–N. With zero-point energies, r²SCAN+rVV10's lowest energies of reaction were 0.5 to 1.6 eV under four measured enthalpies, in silica, a sodium silicate and amorphous silicon, with one sign right. That mean error of 1.1 eV, or 530% of their size, misses both our first mark of 35% and the looser 0.3 eV that replaced it. Looking afterwards, we found each measured value between our lowest and typical ones, so these quickly made cells' most strained bonds are probably weaker than those that such measurements see. Only two of three measured orders were right, as H₂ came out harder to free from silicon than from its nitride. Two barriers met their mark of 25% on average, which says little: H₂'s release from silicon was 36% too high, and SiO₂'s typical barrier for H₂O matched a value that a model only extrapolates from the growth of cracks.", "known_errors": "In 14 such reactions of small molecules, all four functionals put the top too low against CCSD(T), by 0.16 to 0.23 eV on average (12 to 18%). So their agreement doesn't bound the error, and a rate may be 10³ to 10⁴ times too high at 25 °C, though tunnelling would raise the true one. Their energies of reaction were 0.03 to 0.05 eV off (4 to 8%). At 26 bonds in films, none of them a sulphide or selenide, our second DFT code agreed in r²SCAN+rVV10 to about 0.01 eV (1 to 2%). So did a 2×2×2 mesh, but for In₂O₃ and silicon's Si–Si, where it was 0.05 to 0.08 eV higher (3 to 13%). The search can miss the molecule's lowest pose near a bond, which leaves a barrier too low. The rest is by the learned potential. In a cell twice as wide, tops moved by 0.05 eV on average (3%) and products by 0.08 eV (13%), mostly down. The choice of random bonds leaves a typical value unsure by about 0.2 eV (11% of a top, and 27% of an energy of reaction), and a lowest value depends on these cells' few most strained bonds. In eight cases of silicon's compounds with no metal, a search with twice the effort moved no lowest or median top or energy of reaction by over 0.07 eV (7% of their mean size).", "definitions": "The molecule H–Y splits across one of the film's bonds M–X, to give M–Y and X–H. Here M is Si, X is H, and Y is the molecule's Br. Energies over the free gas include the strain of making room in a cell of fixed volume, which a surface would spare, and which can outweigh the bonds' own energies in a dense film or for a large molecule. The molecule reacts alone, inside the film. A second molecule, a surface, a charge or a radical can lower the barrier greatly. Other reactions, as where H goes to an atom that isn't bonded to M, weren't searched, and may be easier or end lower. These products too may lie lower once they have moved further apart. The top is the path's highest saddle, and the barrier counts from the lowest minimum found before it, which is usually the intact molecule near the bond or bound to M. Its way through the film to that minimum isn't included, and may be the slower step. The potential also proposed other forms of the molecule and of the products near the path's two ends, and the ways between those and the path weren't followed. The energy of reaction is that of the products' lowest form found, with the molecule that leaves taken to the gas. Where the film relaxed lower once the gas was taken away, energies count from that. Rates are for one bond, by harmonic transition-state theory, with no tunnelling or back reaction. Only the molecule, M, X and X's own H vibrate, none more softly than 60 cm⁻¹. A prefactor goes with the barrier as given, and so holds the zero-point term. The rate at 1 bar is the rate once there times the chance that a molecule is there, in equilibrium with an ideal gas, and free energies have each gas at 1 bar. The film needn't last at these temperatures.", "search": "The cells have 36 such bonds. The potential searched 24 at random, and 12 more whose tops or products were their cell's lowest in a quicker look at the rest. At the random ones it found a saddle at 14, the molecule falling apart once it was put there at 3, the molecule splitting at another bond first at 2, no path at 2, products that didn't last at 2 and other bonds reacting too or instead at 1. Those counts aren't DFT's.", "summary_eV": {"the lowest top over the free gas": {"r²SCAN+rVV10": 0.06, "r²SCAN": 0.41, "rev-vdW-DF2": -0.07, "PBE0-D3(BJ)": -0.09, "note": "Of the 6 bonds studied, the molecule splits at another bond first at 1. The path's stretches weren't all joined by saddles' own descents, so it may have a further hump."}, "the barrier at the bond with the lowest top": {"r²SCAN+rVV10": 0.17, "r²SCAN": 0.19, "rev-vdW-DF2": 0.09, "PBE0-D3(BJ)": 0.18, "note": "Of the 6 bonds studied, the molecule splits at another bond first at 1. The path's stretches weren't all joined by saddles' own descents, so it may have a further hump."}, "the lowest energy of reaction": {"r²SCAN+rVV10": -0.99, "r²SCAN": -0.75, "rev-vdW-DF2": -1.04, "PBE0-D3(BJ)": -1.07}, "a typical top over the free gas": {"r²SCAN+rVV10": 1.25, "r²SCAN": 1.59, "rev-vdW-DF2": 1.03, "PBE0-D3(BJ)": 0.97, "note": "It's over 2 bonds. Of the 3 typical bonds studied, the molecule splits at another bond first at 1."}, "a typical barrier": {"r²SCAN+rVV10": 0.11, "r²SCAN": 0.13, "rev-vdW-DF2": -0.02, "PBE0-D3(BJ)": 0.13, "note": "It's over 2 bonds. Of the 3 typical bonds studied, the molecule splits at another bond first at 1."}, "a typical energy of reaction": {"r²SCAN+rVV10": -0.21, "r²SCAN": 0.02, "rev-vdW-DF2": -0.3, "PBE0-D3(BJ)": -0.38, "note": "It's over 3 bonds."}}, "methods_agree_on": {"the sign of the lowest energy of reaction": true, "the sign of a typical energy of reaction": false, "the order of the bonds' tops": true, "the order of their energies of reaction": true}, "bonds": [{"cell": 1, "atoms_M_and_X": [35, 5], "chosen_for": "a low top", "outcome": "The path has 3 saddles. The barrier counts from another minimum of the molecule's, which lies 0.08 eV under the path's start.", "over_the_free_gas_and_the_bare_film_eV": {"before the top": {"r²SCAN+rVV10": -0.11, "r²SCAN": 0.22, "rev-vdW-DF2": -0.16, "PBE0-D3(BJ)": -0.27}, "top": {"r²SCAN+rVV10": 0.06, "r²SCAN": 0.41, "rev-vdW-DF2": -0.07, "PBE0-D3(BJ)": -0.09}, "products": {"r²SCAN+rVV10": -0.42, "r²SCAN": -0.18, "rev-vdW-DF2": -0.54, "PBE0-D3(BJ)": -0.55}}, "barrier_eV": {"r²SCAN+rVV10": 0.17, "r²SCAN": 0.19, "rev-vdW-DF2": 0.09, "PBE0-D3(BJ)": 0.18}, "r²SCAN+rVV10": {"zero-point_energies_to_add_eV": {"before the top": 0.03, "top": -0.01, "products": -0.08}, "top's_imaginary_wavenumber_with_the_rest_of_the_film_held_per_cm": 65, "each_step's_start,_saddle_and_end_over_the_path's_start,_at_the_search's_settings,_eV": [[0.0, 0.09, -0.02], [-0.02, 0.06, -0.16], [-0.16, 0.04, -0.35]], "bare_film": {"M's_neighbours_Å": "H 1.49, Si 2.32, Si 2.32, Si 2.35", "X's_neighbours_Å": "Si 1.49", "distances_Å": {"M–X": 1.49}, "Bader_charges": {"M": 0.6, "X": -0.63}, "gap_at_Γ_eV": {"r²SCAN+rVV10": 1.17, "PBE0-D3(BJ)": 2.23}}, "before the top": {"distances_Å": {"M–X": 1.49, "M–Y": 3.94, "Y–H": 1.49, "X–H": 2.3}, "Bader_charges": {"M": 0.62, "X": -0.64, "Y": -0.27, "H": 0.19}, "Y's_neighbours_Å": "H 1.49", "gap_at_Γ_eV": {"r²SCAN+rVV10": 1.19, "PBE0-D3(BJ)": 2.25}}, "top": {"distances_Å": {"M–X": 1.62, "M–Y": 3.87, "Y–H": 1.75, "X–H": 0.98}, "Bader_charges": {"M": -0.02, "X": -0.47, "Y": -0.45, "H": 0.25}, "other_bonds_changed": {"made": {"Si–Br(Y)": 1}}, "gap_at_Γ_eV": {"r²SCAN+rVV10": 1.13, "PBE0-D3(BJ)": 2.18}}, "products": {"distances_Å": {"M–Y": 2.32}, "Bader_charges": {"M": 0.18, "Y": -0.64}, "Y's_neighbours_Å": "Si 2.32", "gap_at_Γ_eV": {"r²SCAN+rVV10": 1.2, "PBE0-D3(BJ)": 2.26}}, "atoms_about_M_at_the_top_Å": "Si(M) 0.00 0.00 0.00; H(X) 0.45 -0.25 -1.53; H(H) 1.26 0.23 -1.79; Si -0.40 -2.12 0.83; Si 2.06 0.07 1.05; Si -1.86 1.41 -0.18; H 2.26 -2.06 -1.26; Br(Y) 2.54 0.90 -2.78; H 0.45 0.22 -4.07; Si -0.99 0.56 -3.95; Si 4.64 1.50 -1.51; H 2.76 -0.14 -5.31", "rates": {"25 °C": {"log10_prefactor_per_s": 13.2, "log10_rate_once_there_per_s": 10.3, "log10_rate_at_1_bar_per_s": 4.3, "its_range_over_the_methods": [-1.6, 6.9], "free_energy_of_reaction_eV": -0.35}, "400 °C": {"log10_prefactor_per_s": 12.8, "log10_rate_once_there_per_s": 11.5, "log10_rate_at_1_bar_per_s": 4.7, "its_range_over_the_methods": [2.2, 5.9], "free_energy_of_reaction_eV": -0.26}, "900 °C": {"log10_prefactor_per_s": 12.7, "log10_rate_once_there_per_s": 12.0, "log10_rate_at_1_bar_per_s": 5.1, "its_range_over_the_methods": [3.6, 5.8], "free_energy_of_reaction_eV": -0.16}}}, "doubts": ["Some of these results are doubtful; see the notes after them."], "notes_on_the_results": {"doubts": ["The path's stretches weren't all joined by saddles' own descents, so it may have a further hump."]}}, {"cell": 1, "atoms_M_and_X": [38, 9], "chosen_for": "being typical", "outcome": "The path has one saddle.", "over_the_free_gas_and_the_bare_film_eV": {"before the top": {"r²SCAN+rVV10": 1.15, "r²SCAN": 1.47, "rev-vdW-DF2": 1.06, "PBE0-D3(BJ)": 0.84}, "top": {"r²SCAN+rVV10": 1.31, "r²SCAN": 1.65, "rev-vdW-DF2": 1.07, "PBE0-D3(BJ)": 1.02}, "products": {"r²SCAN+rVV10": -0.03, "r²SCAN": 0.21, "rev-vdW-DF2": -0.19, "PBE0-D3(BJ)": -0.21}}, "barrier_eV": {"r²SCAN+rVV10": 0.16, "r²SCAN": 0.18, "rev-vdW-DF2": 0.01, "PBE0-D3(BJ)": 0.18}, "r²SCAN+rVV10": {"zero-point_energies_to_add_eV": {"before the top": 0.04, "top": 0.02, "products": -0.07}, "top's_imaginary_wavenumber_with_the_rest_of_the_film_held_per_cm": 35, "bare_film": {"M's_neighbours_Å": "H 1.50, Si 2.38, Si 2.39, Si 2.41", "X's_neighbours_Å": "Si 1.50", "distances_Å": {"M–X": 1.5}, "Bader_charges": {"M": 0.58, "X": -0.64}, "gap_at_Γ_eV": {"r²SCAN+rVV10": 1.17, "PBE0-D3(BJ)": 2.23}}, "before the top": {"distances_Å": {"M–X": 1.55, "M–Y": 3.3, "Y–H": 1.52, "X–H": 1.22}, "Bader_charges": {"M": 0.38, "X": -0.59, "Y": -0.31, "H": 0.21}, "Y's_neighbours_Å": "H 1.52", "gap_at_Γ_eV": {"r²SCAN+rVV10": 1.18, "PBE0-D3(BJ)": 2.24}}, "top": {"distances_Å": {"M–X": 1.95, "M–Y": 2.84, "Y–H": 2.21, "X–H": 0.8}, "Bader_charges": {"M": 0.14, "X": -0.09, "Y": -0.57, "H": -0.04}, "gap_at_Γ_eV": {"r²SCAN+rVV10": 1.21, "PBE0-D3(BJ)": 2.27}}, "products": {"distances_Å": {"M–Y": 2.33}, "Bader_charges": {"M": 0.31, "Y": -0.66}, "Y's_neighbours_Å": "Si 2.33", "gap_at_Γ_eV": {"r²SCAN+rVV10": 1.13, "PBE0-D3(BJ)": 2.21}}, "atoms_about_M_at_the_top_Å": "Si(M) 0.00 0.00 0.00; H(H) 0.90 -1.25 1.10; H(X) 0.44 -1.77 0.70; Si -0.90 1.87 1.19; Si -2.03 -1.25 -0.22; Si 1.99 -0.04 -1.34; Br(Y) 1.91 0.46 2.05; Si -0.91 -2.75 2.65; Si 1.34 -3.77 -0.77; H -0.09 0.04 4.11; Si 0.38 -1.37 4.04; Si 0.42 -4.26 1.34; H 1.85 -1.55 3.94; Si 4.57 1.66 1.60; H 3.73 2.58 2.42", "rates": {"25 °C": {"log10_prefactor_per_s": 13.0, "log10_rate_once_there_per_s": 10.3, "log10_rate_at_1_bar_per_s": -17.5, "its_range_over_the_methods": [-23.2, -12.6], "free_energy_of_reaction_eV": 0.04}, "400 °C": {"log10_prefactor_per_s": 13.2, "log10_rate_once_there_per_s": 12.0, "log10_rate_at_1_bar_per_s": -4.8, "its_range_over_the_methods": [-7.3, -2.6], "free_energy_of_reaction_eV": 0.14}, "900 °C": {"log10_prefactor_per_s": 13.3, "log10_rate_once_there_per_s": 12.6, "log10_rate_at_1_bar_per_s": -0.2, "its_range_over_the_methods": [-1.7, 1.0], "free_energy_of_reaction_eV": 0.24}}}}, {"cell": 1, "atoms_M_and_X": [51, 10], "chosen_for": "being typical", "outcome": "By DFT, the molecule splits at another bond first, so only these products are given, as DFT relaxed them from the potential's.", "over_the_free_gas_and_the_bare_film_eV": {"products": {"r²SCAN+rVV10": -0.26, "r²SCAN": -0.05, "rev-vdW-DF2": -0.3, "PBE0-D3(BJ)": -0.42}}, "r²SCAN+rVV10": {"zero-point_energies_to_add_eV": {"products": -0.07}, "bare_film": {"M's_neighbours_Å": "H 1.49, H 1.50, Si 2.31, Si 2.34", "X's_neighbours_Å": "Si 1.50", "distances_Å": {"M–X": 1.5}, "Bader_charges": {"M": 1.39, "X": -0.64}, "gap_at_Γ_eV": {"r²SCAN+rVV10": 1.17, "PBE0-D3(BJ)": 2.23}}, "products": {"distances_Å": {"M–Y": 2.22}, "Bader_charges": {"M": 1.06, "Y": -0.68}, "Y's_neighbours_Å": "Si 2.22", "gap_at_Γ_eV": {"r²SCAN+rVV10": 1.18, "PBE0-D3(BJ)": 2.25}}, "atoms_about_M_in_the_products_Å": "Si(M) 0.00 0.00 0.00; H -1.36 0.45 0.42; Br(Y) 1.11 1.91 -0.25; Si 0.56 -1.31 1.74; Si -0.51 -1.51 -1.68; H -0.31 -2.38 1.11; H 3.44 2.17 0.89; H 1.77 4.60 -1.01", "rates": {"25 °C": {"free_energy_of_reaction_eV": -0.2}, "400 °C": {"free_energy_of_reaction_eV": -0.1}, "900 °C": {"free_energy_of_reaction_eV": 0.0}}}}, {"cell": 1, "atoms_M_and_X": [89, 3], "chosen_for": "being typical", "outcome": "The path has one saddle.", "over_the_free_gas_and_the_bare_film_eV": {"before the top": {"r²SCAN+rVV10": 1.13, "r²SCAN": 1.44, "rev-vdW-DF2": 1.05, "PBE0-D3(BJ)": 0.84}, "top": {"r²SCAN+rVV10": 1.19, "r²SCAN": 1.52, "rev-vdW-DF2": 1.0, "PBE0-D3(BJ)": 0.91}, "products": {"r²SCAN+rVV10": -0.33, "r²SCAN": -0.11, "rev-vdW-DF2": -0.41, "PBE0-D3(BJ)": -0.51}}, "barrier_eV": {"r²SCAN+rVV10": 0.06, "r²SCAN": 0.08, "rev-vdW-DF2": -0.05, "PBE0-D3(BJ)": 0.07}, "r²SCAN+rVV10": {"zero-point_energies_to_add_eV": {"before the top": 0.03, "top": 0.02, "products": -0.07}, "top's_imaginary_wavenumber_with_the_rest_of_the_film_held_per_cm": 146, "bare_film": {"M's_neighbours_Å": "H 1.50, Si 2.33, Si 2.35, Si 2.48", "X's_neighbours_Å": "Si 1.50", "distances_Å": {"M–X": 1.5}, "Bader_charges": {"M": 0.65, "X": -0.62}, "gap_at_Γ_eV": {"r²SCAN+rVV10": 1.17, "PBE0-D3(BJ)": 2.23}}, "before the top": {"distances_Å": {"M–X": 1.56, "M–Y": 3.19, "Y–H": 1.53, "X–H": 1.19}, "Bader_charges": {"M": 0.33, "X": -0.56, "Y": -0.34, "H": 0.22}, "Y's_neighbours_Å": "H 1.53", "gap_at_Γ_eV": {"r²SCAN+rVV10": 1.18, "PBE0-D3(BJ)": 2.23}}, "top": {"distances_Å": {"M–X": 1.74, "M–Y": 3.0, "Y–H": 1.94, "X–H": 0.87}, "Bader_charges": {"M": 0.12, "X": -0.3, "Y": -0.55, "H": 0.15}, "gap_at_Γ_eV": {"r²SCAN+rVV10": 1.16, "PBE0-D3(BJ)": 2.22}}, "products": {"distances_Å": {"M–Y": 2.27}, "Bader_charges": {"M": 0.31, "Y": -0.65}, "Y's_neighbours_Å": "Si 2.27", "gap_at_Γ_eV": {"r²SCAN+rVV10": 1.14, "PBE0-D3(BJ)": 2.21}}, "atoms_about_M_at_the_top_Å": "Si(M) 0.00 0.00 0.00; H(X) -0.78 1.22 0.95; H(H) -1.45 0.67 1.01; Si 1.81 1.37 0.44; Si -0.01 -1.91 1.39; Si -1.52 0.26 -1.99; Br(Y) -2.77 -0.75 0.90; H -0.79 3.18 2.00; H -1.96 -0.61 3.70; H -3.56 1.93 1.88; H -2.99 -3.03 2.39; H -4.27 -2.70 -0.25; H -4.93 -1.47 2.63", "rates": {"25 °C": {"log10_prefactor_per_s": 12.8, "log10_rate_once_there_per_s": 11.8, "log10_rate_at_1_bar_per_s": -15.4, "its_range_over_the_methods": [-21.0, -10.7], "free_energy_of_reaction_eV": -0.26}, "400 °C": {"log10_prefactor_per_s": 12.9, "log10_rate_once_there_per_s": 12.5, "log10_rate_at_1_bar_per_s": -4.0, "its_range_over_the_methods": [-6.4, -1.9], "free_energy_of_reaction_eV": -0.15}, "900 °C": {"log10_prefactor_per_s": 13.0, "log10_rate_once_there_per_s": 12.7, "log10_rate_at_1_bar_per_s": 0.1, "its_range_over_the_methods": [-1.3, 1.3], "free_energy_of_reaction_eV": -0.04}}}}, {"cell": 1, "atoms_M_and_X": [108, 2], "chosen_for": "low products", "outcome": "The path has one saddle. The barrier counts from another minimum of the molecule's, which lies 0.07 eV under the path's start.", "over_the_free_gas_and_the_bare_film_eV": {"top": {"r²SCAN+rVV10": 0.95, "r²SCAN": 1.3, "rev-vdW-DF2": 0.75, "PBE0-D3(BJ)": 0.83}, "products": {"r²SCAN+rVV10": -0.99, "r²SCAN": -0.75, "rev-vdW-DF2": -1.04, "PBE0-D3(BJ)": -1.07}}, "r²SCAN+rVV10": {"zero-point_energies_to_add_eV": {"before the top": 0.04, "top": 0.0, "products": -0.07}, "top's_imaginary_wavenumber_with_the_rest_of_the_film_held_per_cm": 483, "bare_film": {"M's_neighbours_Å": "H 1.50, Si 2.32, Si 2.36, Si 2.37", "X's_neighbours_Å": "Si 1.50", "distances_Å": {"M–X": 1.5}, "Bader_charges": {"M": 0.71, "X": -0.63}, "gap_at_Γ_eV": {"r²SCAN+rVV10": 1.17, "PBE0-D3(BJ)": 2.23}}, "before the top": {"distances_Å": {"M–X": 1.48, "M–Y": 3.97, "Y–H": 1.46, "X–H": 2.49}, "Bader_charges": {"M": 0.74, "X": -0.63, "Y": -0.19, "H": 0.12}, "Y's_neighbours_Å": "H 1.46", "gap_at_Γ_eV": {"r²SCAN+rVV10": 1.17, "PBE0-D3(BJ)": 2.23}}, "top": {"distances_Å": {"M–X": 1.79, "M–Y": 3.2, "Y–H": 1.92, "X–H": 0.85}, "Bader_charges": {"M": 0.11, "X": -0.3, "Y": -0.58, "H": 0.16}, "gap_at_Γ_eV": {"r²SCAN+rVV10": 1.08, "PBE0-D3(BJ)": 2.13}}, "products": {"distances_Å": {"M–Y": 2.28}, "Bader_charges": {"M": 0.44, "Y": -0.67}, "Y's_neighbours_Å": "Si 2.28", "gap_at_Γ_eV": {"r²SCAN+rVV10": 1.15, "PBE0-D3(BJ)": 2.21}}, "atoms_about_M_at_the_top_Å": "Si(M) 0.00 0.00 0.00; H(X) 0.11 1.00 -1.48; H(H) -0.44 0.48 -1.88; Si 2.30 -0.07 0.00; Si -0.99 1.96 0.80; Si -0.08 -2.25 0.82; H -2.18 -0.74 1.23; Br(Y) -1.58 -0.87 -2.64; H -2.42 1.82 -1.88; Si 3.01 1.37 -1.79; H 1.28 -0.72 -3.87; H -1.24 -1.60 -5.36", "rates": {"25 °C": {"log10_prefactor_per_s": 13.3, "log10_rate_at_1_bar_per_s": -10.6, "its_range_over_the_methods": [-16.5, -7.3], "free_energy_of_reaction_eV": -0.92}, "400 °C": {"log10_prefactor_per_s": 13.1, "log10_rate_at_1_bar_per_s": -1.5, "its_range_over_the_methods": [-4.1, 0.0], "free_energy_of_reaction_eV": -0.82}, "900 °C": {"log10_prefactor_per_s": 13.1, "log10_rate_at_1_bar_per_s": 1.8, "its_range_over_the_methods": [0.3, 2.7], "free_energy_of_reaction_eV": -0.73}}}}, {"cell": 1, "atoms_M_and_X": [115, 6], "chosen_for": "a low top", "outcome": "The path has 3 saddles. The barrier counts from another minimum of the molecule's, which lies 0.09 eV under the path's start.", "over_the_free_gas_and_the_bare_film_eV": {"before the top": {"r²SCAN+rVV10": -0.11, "r²SCAN": 0.22, "rev-vdW-DF2": -0.16, "PBE0-D3(BJ)": -0.27}, "top": {"r²SCAN+rVV10": 0.31, "r²SCAN": 0.68, "rev-vdW-DF2": -0.02, "PBE0-D3(BJ)": 0.15}, "products": {"r²SCAN+rVV10": -0.9, "r²SCAN": -0.67, "rev-vdW-DF2": -0.95, "PBE0-D3(BJ)": -0.97}}, "barrier_eV": {"r²SCAN+rVV10": 0.43, "r²SCAN": 0.47, "rev-vdW-DF2": 0.14, "PBE0-D3(BJ)": 0.42}, "r²SCAN+rVV10": {"zero-point_energies_to_add_eV": {"before the top": 0.04, "top": -0.01, "products": -0.07}, "top's_imaginary_wavenumber_with_the_rest_of_the_film_held_per_cm": 70, "each_step's_start,_saddle_and_end_over_the_path's_start,_at_the_search's_settings,_eV": [[0.0, 0.15, 0.12], [0.12, 0.21, 0.18], [0.18, 0.33, -0.75]], "bare_film": {"M's_neighbours_Å": "H 1.49, Si 2.37, Si 2.42, Si 2.48", "X's_neighbours_Å": "Si 1.49", "distances_Å": {"M–X": 1.49}, "Bader_charges": {"M": 0.75, "X": -0.62}, "gap_at_Γ_eV": {"r²SCAN+rVV10": 1.17, "PBE0-D3(BJ)": 2.23}}, "before the top": {"distances_Å": {"M–X": 1.48, "M–Y": 3.86, "Y–H": 1.49, "X–H": 2.39}, "Bader_charges": {"M": 0.74, "X": -0.61, "Y": -0.27, "H": 0.19}, "Y's_neighbours_Å": "H 1.49", "gap_at_Γ_eV": {"r²SCAN+rVV10": 1.19, "PBE0-D3(BJ)": 2.25}}, "top": {"distances_Å": {"M–X": 3.21, "M–Y": 3.09, "Y–H": 3.19, "X–H": 0.75}, "Bader_charges": {"M": 0.02, "X": -0.03, "Y": -0.57, "H": 0.0}, "other_bonds_changed": {"made": {"Si–Br(Y)": 1}}, "gap_at_Γ_eV": {"r²SCAN+rVV10": 0.29, "PBE0-D3(BJ)": 1.23}}, "products": {"distances_Å": {"M–Y": 2.27}, "Bader_charges": {"M": 0.54, "Y": -0.66}, "Y's_neighbours_Å": "Si 2.27", "gap_at_Γ_eV": {"r²SCAN+rVV10": 1.15, "PBE0-D3(BJ)": 2.22}}, "atoms_about_M_at_the_top_Å": "Si(M) 0.00 0.00 0.00; Si 1.55 -0.13 -1.80; Si -1.31 -1.93 -0.67; Si -1.20 2.10 0.39; H -1.43 -0.02 2.63; H(H) 1.51 -2.43 1.01; Br(Y) 1.14 0.15 2.87; H(X) 1.32 -2.89 0.46; H 3.22 -1.21 0.52; H 3.64 0.93 1.44; H -0.55 -3.59 1.92; Si -0.33 -3.88 -1.72; Si 4.11 -2.08 -0.32; H 0.33 -4.66 -0.62; H 2.32 -2.86 3.13; Si -0.08 -5.00 1.96; Si 2.52 1.01 4.76; H 1.38 -5.07 1.64", "rates": {"25 °C": {"log10_prefactor_per_s": 14.2, "log10_rate_once_there_per_s": 7.0, "log10_rate_at_1_bar_per_s": 1.0, "its_range_over_the_methods": [-5.3, 6.6], "free_energy_of_reaction_eV": -0.84}, "400 °C": {"log10_prefactor_per_s": 14.4, "log10_rate_once_there_per_s": 11.2, "log10_rate_at_1_bar_per_s": 4.4, "its_range_over_the_methods": [1.6, 6.9], "free_energy_of_reaction_eV": -0.75}, "900 °C": {"log10_prefactor_per_s": 14.6, "log10_rate_once_there_per_s": 12.8, "log10_rate_at_1_bar_per_s": 5.9, "its_range_over_the_methods": [4.3, 7.3], "free_energy_of_reaction_eV": -0.65}}}, "doubts": ["Some of these results are doubtful; see the notes after them."], "notes_on_the_results": {"doubts": ["The path's stretches weren't all joined by saddles' own descents, so it may have a further hump.", "At the top, the gap nearly closes, so a single determinant may be unreliable."]}}], "run_times": ["r²SCAN+rVV10 relaxation of the film alone, in VASP, 3 runs (120 atoms): 260 to 339 s each on 16 vCPUs (AMD EPYC, Intel Xeon).", "a search for the reaction's paths with the learned potential PET-MAD and D3(BJ), 3 runs (122 atoms): 4,253 to 6,479 s each on 8 vCPUs (AMD EPYC).", "r²SCAN+rVV10 search for the saddle and its two sides, in VASP, with the learned potential PET-MAD choosing the steps, 6 runs (122 atoms): 2,021 to 7,501 s each on 16 vCPUs (AMD EPYC, Intel Xeon).", "r²SCAN+rVV10 relaxation of the products, in VASP, with the learned potential PET-MAD choosing the steps, 11 runs (120 atoms): 219 to 922 s each on 16 vCPUs (AMD EPYC, Intel Xeon).", "single points in r²SCAN+rVV10, then rev-vdW-DF2, then r²SCAN, then PBE0-D3(BJ), in VASP, 19 runs (2 to 122 atoms): 162 to 2,910 s each on 16 vCPUs (AMD EPYC, Intel Xeon).", "r²SCAN+rVV10 vibrations of the reacting atoms, by finite differences, in VASP, 22 runs (120 to 122 atoms): 581 to 2,384 s each on 16 vCPUs (AMD EPYC, Intel Xeon).", "r²SCAN+rVV10 single points with no spin, opposed spins and as a triplet, in VASP, 11 runs (120 to 122 atoms): 716 to 1,358 s each on 16 vCPUs (AMD EPYC, Intel Xeon).", "r²SCAN+rVV10 single points with no spin, as a triplet and with opposed spins on the triplet's largest moments, in VASP (122 atoms): 1,239 s on 16 vCPUs (AMD EPYC).", "r²SCAN+rVV10 relaxation of the film once the gas is taken out, in VASP, with the learned potential PET-MAD choosing the steps, 6 runs (120 atoms): 366 to 714 s each on 16 vCPUs (AMD EPYC, Intel Xeon).", "r²SCAN+rVV10 relaxation and vibrations of the free gas, in VASP, 2 runs (2 atoms): 198 to 370 s each on 16 vCPUs (AMD EPYC)."]}